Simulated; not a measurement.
{"formula": "BaZrO3", "space_group": "Pm-3m", "property": "orbital make-up of the electronic states", "method": {"name": "r²SCAN, with Löwdin's projections of the states", "program": "our DFT code", "known_error": "In our tests on 61 crystals, our DFT code and VASP agreed within 0.05 eV on a centre and 1 point on a share nine times in ten, but another choice of orbitals often changes a share by 10 to 60% of itself, and typically moves a centre by 0.1 eV, or by 0.3 for an early metal's d and 0.7 for a metal's p."}, "notes": ["Our DFT code projects the states on free atoms' orbitals, made orthogonal by Löwdin's method, and our own script averages over energy, so counts and shares are approximate.", "A shell's centre is the mean energy of the middle 80% of its filled states, over all its element's atoms, and its marks are the means around their 10% and 90% points. Its count includes its share of the bonds, so a formally empty shell has one too.", "What a shell has below the lowest energy that is counted, as in the 2s bands of N, O and F, is left out, so its count can be short.", "Energies are from the valence-band top, and states are counted down to −12 eV, or −17 for Ba 5p. A shell may have gaps between its marks, so its centre is a mean and needn't be a level. Weight in a distant band can pull a mark far out, and the centre too.", "The shares of the highest filled and the lowest empty state are means over any states that are degenerate with them. Those within 0.3 eV can differ, since a flatter band nearby can outweigh that state.", "The rest of the states lies in shells that aren't named, such as most elements' outer s, or in no orbital, as between the atoms. Most metals' empty p shells aren't projected on, so their neighbours' counts and shares take in part of that weight.", "The empty d shell of Ba is projected on for the shares, and not for the counts.", "The d shell of Ba is wide enough to take in part of the neighbours' states, so its weight in the filled states can be too high.", "These states are calculated without spin–orbit coupling, which would split Ba 5p.", "The remaining notes are on the crystal's structure and ground state.", "The gap in r²SCAN is typically 20 to 30% too narrow, by our tests."], "values": {"filled_shells": {"Ba 5p": {"electrons_per_atom": 5.9, "centre_eV": -10.63, "lower_mark_eV": -10.9, "upper_mark_eV": -9.9}, "Zr 4d": {"electrons_per_atom": 1.8, "centre_eV": -2.7, "lower_mark_eV": -4.1, "upper_mark_eV": -1.6}, "O 2p": {"electrons_per_atom": 5.1, "centre_eV": -1.66, "lower_mark_eV": -3.3, "upper_mark_eV": -0.5}}, "shares_within_0.3_eV_of_the_valence_band_top_percent": {"O 2p": 97, "Ba 5d": 2, "the rest": 1}, "shares_within_0.3_eV_of_the_conduction_band_bottom_percent": {"Zr 4d": 86, "Ba 5d": 11, "O 2p": 2, "the rest": 1}, "shares_of_the_highest_filled_state_percent": {"O 2p": 99, "the rest": 1}, "shares_of_the_lowest_empty_state_percent": {"Zr 4d": 86, "Ba 5d": 14}}, "structure": {"cell": {"a": 4.205}, "sites": [["Ba", "1a", 0, 0, 0], ["Zr", "1b", 0.5, 0.5, 0.5], ["O", "3c", 0, 0.5, 0.5]], "relaxed_in": "r²SCAN", "starting_structure": "a calculated one from the Open Quantum Materials Database"}, "ground_state": {"method": "r²SCAN", "program": "our DFT code", "energy_above_hull_meV_per_atom": 0, "magnetic_order": "none"}, "notes_on_the_results": {"notes": ["The highest energy at which Ba 5p holds most of the states is −10.41 eV, and the next band begins 6.60 eV above that.", "The remaining notes are on the crystal's structure and ground state.", "The crystal's relaxation began in space group P4mm with 5 atoms in the primitive cell, and ended within 0.03 Å of the higher symmetry of space group Pm-3m."]}, "run_times": {"this_property": ["Our DFT code, r²SCAN single point with density of states, 2 runs (5 atoms, 6×6×6 k-mesh, 13×13×13 k-mesh for the density of states): 12 to 14 s each on 4 vCPUs (AMD EPYC).", "Of these, the runs added for the analysis of the shells (methods run: r²SCAN) used 48 vCPU-seconds.", "Of these, the runs added for the analysis of the band edges (methods run: r²SCAN) used 56 vCPU-seconds.", "A calculation may also rest on runs that weren't added for it."]}}